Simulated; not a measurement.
{"material": "amorphous Al₄₃Sc₂₉Hf₂₈ oxide", "family": "amorphous high-κ oxides", "design": {"base": "Al", "second": "Sc", "second_percent": 29, "third": "Hf", "third_percent": 28, "fourth": null, "fourth_percent": 0, "nitrogen": 0}, "nominal_atomic_percent": {"Al": 16.29, "Hf": 10.61, "O": 62.12, "Sc": 10.98}, "method": "One cell of this glass, which learned potentials quenched from the melt and DFT then relaxed. One cell's values scatter about the glass's. Springs kept the hot anions from pairing. So fast a quench leaves more disorder than a real glass has, and the composition may really crystallise or unmix. VASP then calculated the cells in r²SCAN+rVV10 at one k-point, without spin. A cell counts as relaxed if no force is over 0.15 eV/Å. A learned potential proposes how the ions follow a strain or a field, and directions in which it slides are pinned. That can leave one cell's modulus a fifth too high. The moduli are Voigt's averages, an upper bound. Neighbours are counted within 1.32 times the cation's usual distance to its three nearest anions, and their means are over the cations. The mean bond length averages each kind of bond's median. The formation energy is from the elements' crystals and molecules, whose runs had their own cutoff and k-meshes, with no correction. The electrons' responses are plain r²SCAN's. The spectrum is of independent electrons on a finer mesh, with the empty bands raised by HSE06's shift. Tauc's line is fitted where α is 30,000 to 200,000 per cm, and no gap is given where it ends well below the cells' lowest transitions. The index is at 633 nm, from ε∞ in a finite field, with that spectrum's dispersion.", "check_against_measurements": {"summary": "Against measurements on dense films and bulk glasses of oxides and oxynitrides, this method's mean error, and its root-mean-square error in a change, were: density 1% low and 5% (45 cases); Young's modulus 18% low and 21% (29 cases); index 1% high and 3% (34 cases); dielectric constant κ 3% low and 37% (76 cases); Tauc gap 13% low and 23% (31 cases, and 1 with no value). Over amorphous materials of all sorts, they were 1% high and 2% for 50 bond lengths, and 1% high and 13% for 53 coordination numbers. No formation energy or thermal conductivity was compared.", "properties": {"density": {"bar": "met", "least_change_taken_as_resolved": "12%"}, "Young's modulus": {"bar": "missed, with an error in a change of 21% (23% among films), against a bar of 11% and 64% for predicting no change", "least_change_taken_as_resolved": "26%"}, "refractive index": {"bar": "missed, with an error in a change of 4.1% among films, against a bar of 3.5% and 19% for predicting no change", "least_change_taken_as_resolved": "7%"}, "dielectric constant κ": {"bar": "missed, with an error in a change of 37% (45% among films), against a bar of 15% and 90% for predicting no change", "least_change_taken_as_resolved": "57%"}, "Tauc gap": {"bar": "missed, with an error in a change of 23%, against a bar of 9% and 39% for predicting no change", "least_change_taken_as_resolved": "26%"}, "mean bond length": {"bar": "missed, with an error in a change of 2.7% among films, against a bar of 2% and 22% for predicting no change", "least_change_taken_as_resolved": "4%"}, "mean coordination number": {"bar": "missed, with an error in a change of 13% (15% among films), against a bar of 10% and 69% for predicting no change", "least_change_taken_as_resolved": "17%"}}}, "atoms_in_the_cell": {"Al": 15, "Hf": 11, "O": 61, "Sc": 11}, "density_g_per_cm3": 5.364, "youngs_modulus_gpa": 146.199, "mean_coordination": 5.324, "mean_bond_length_angstrom": 1.997, "formation_energy_ev_per_atom": -3.547, "bulk_modulus_gpa": 114.641, "shear_modulus_gpa": 56.778, "failures": [], "structure_from_the_learned_potential": {"cubic_cell_side_angstrom": 10.61, "positions_angstrom": {"Al": [[8.31, 6.274, 0.787], [1.676, 8.94, 0.511], [7.794, 6.847, 6.287], [8.831, 4.252, 5.21], [6.012, 4.315, 6.772], [1.73, 1.367, 9.48], [9.691, 7.11, 3.854], [4.294, 8.175, 2.276], [8.973, 5.652, 8.643], [9.422, 9.215, 0.134], [1.072, 5.959, 0.032], [9.065, 10.426, 8.148], [6.423, 6.846, 8.671], [4.023, 7.513, 9.817], [8.163, 10.019, 5.003]], "Hf": [[1.61, 9.388, 4.642], [6.008, 9.678, 7.582], [5.104, 5.172, 1.678], [4.408, 7.02, 5.262], [9.157, 2.727, 10.226], [5.364, 2.317, 9.577], [1.518, 4.725, 5.592], [9.714, 0.474, 2.378], [3.803, 2.765, 3.428], [0.524, 7.595, 7.955], [3.57, 0.606, 1.057]], "O": [[1.498, 7.27, 1.09], [8.159, 0.686, 3.732], [2.958, 0.174, 5.613], [1.812, 1.059, 7.772], [9.915, 2.231, 1.551], [0.702, 7.749, 3.928], [6.437, 7.158, 5.11], [4.262, 6.965, 0.861], [5.903, 8.965, 2.188], [1.271, 8.926, 6.607], [4.608, 5.283, 6.254], [4.31, 8.576, 6.702], [9.421, 6.804, 7.292], [0.947, 4.761, 1.303], [6.877, 6.012, 1.786], [2.556, 3.113, 4.92], [7.085, 7.981, 7.476], [7.143, 5.525, 7.416], [5.375, 0.635, 0.199], [5.494, 8.551, 9.489], [7.253, 2.557, 9.807], [0.821, 2.793, 9.878], [4.475, 0.829, 2.891], [4.564, 0.519, 7.896], [5.637, 3.584, 2.989], [4.935, 3.31, 7.813], [4.766, 6.272, 8.797], [8.493, 0.048, 0.71], [8.894, 4.515, 0.582], [10.028, 9.162, 9.062], [2.409, 8.245, 9.303], [9.078, 10.166, 6.447], [0.107, 9.516, 1.258], [1.937, 10.569, 10.417], [3.266, 4.578, 2.388], [0.428, 5.019, 3.888], [2.679, 6.109, 4.652], [4.957, 1.968, 5.09], [9.349, 6.394, 2.298], [2.544, 2.11, 1.933], [3.297, 2.015, 10.019], [3.539, 8.77, 3.973], [1.723, 6.134, 7.201], [9.723, 1.345, 8.677], [9.434, 3.985, 8.595], [8.165, 8.122, 0.622], [0.527, 0.101, 3.744], [7.408, 10.339, 8.833], [7.674, 6.207, 9.708], [8.567, 8.532, 4.066], [2.467, 5.259, 9.85], [2.14, 3.578, 7.312], [4.817, 3.861, 0.181], [10.411, 6.422, 9.574], [4.867, 6.74, 3.241], [3.177, 9.275, 1.439], [8.596, 3.469, 3.671], [10.297, 3.795, 6.066], [8.759, 6.022, 4.982], [6.456, 10.126, 5.597], [7.244, 3.542, 5.774]], "Sc": [[3.421, 2.058, 6.606], [9.856, 4.232, 2.313], [6.917, 2.447, 4.087], [6.695, 9.667, 0.321], [0.211, 2.796, 7.739], [2.866, 9.858, 7.549], [1.746, 6.094, 2.828], [3.332, 5.043, 8.086], [4.692, 10.502, 4.632], [2.498, 3.626, 0.533], [6.934, 7.494, 3.146]]}}, "structure_relaxed_by_dft": {"cubic_cell_side_angstrom": 10.592, "positions_angstrom": {"Al": [[8.298, 6.279, 0.768], [1.685, 8.93, 0.501], [7.779, 6.844, 6.265], [8.787, 4.209, 5.217], [5.997, 4.302, 6.764], [1.737, 1.371, 9.456], [9.72, 7.023, 3.883], [4.31, 8.158, 2.275], [8.937, 5.64, 8.603], [9.424, 9.23, 0.135], [1.045, 5.947, 0.036], [9.052, 10.412, 8.132], [6.403, 6.847, 8.657], [3.999, 7.472, 9.807], [8.163, 9.986, 4.999]], "Hf": [[1.616, 9.389, 4.647], [5.986, 9.666, 7.573], [5.092, 5.151, 1.687], [4.397, 7.012, 5.253], [9.161, 2.731, 10.218], [5.36, 2.312, 9.556], [1.502, 4.723, 5.579], [9.708, 0.501, 2.376], [3.782, 2.756, 3.416], [0.52, 7.58, 7.943], [3.579, 0.6, 1.041]], "O": [[1.465, 7.272, 1.081], [8.146, 0.654, 3.717], [2.963, 0.171, 5.607], [1.796, 1.065, 7.745], [9.911, 2.26, 1.56], [0.718, 7.763, 3.908], [6.414, 7.153, 5.109], [4.234, 6.945, 0.875], [5.921, 8.936, 2.193], [1.275, 8.912, 6.605], [4.597, 5.267, 6.238], [4.296, 8.572, 6.7], [9.406, 6.801, 7.255], [0.941, 4.764, 1.322], [6.855, 6.004, 1.749], [2.528, 3.11, 4.9], [7.07, 7.973, 7.461], [7.138, 5.513, 7.397], [5.383, 0.631, 0.2], [5.474, 8.523, 9.478], [7.247, 2.569, 9.807], [0.821, 2.785, 9.873], [4.479, 0.825, 2.879], [4.551, 0.531, 7.9], [5.622, 3.57, 2.982], [4.918, 3.302, 7.796], [4.757, 6.247, 8.781], [8.483, 0.071, 0.718], [8.898, 4.534, 0.569], [10.02, 9.158, 9.044], [2.391, 8.192, 9.278], [9.085, 10.183, 6.431], [0.143, 9.563, 1.237], [2.003, 10.518, 10.323], [3.245, 4.561, 2.386], [0.369, 5.13, 3.898], [2.677, 6.089, 4.632], [4.941, 1.962, 5.077], [9.284, 6.399, 2.309], [2.539, 2.095, 1.92], [3.295, 2.021, 9.999], [3.545, 8.746, 3.97], [1.715, 6.114, 7.175], [9.701, 1.345, 8.677], [9.432, 3.981, 8.567], [8.178, 8.122, 0.615], [0.526, 0.125, 3.754], [7.4, 10.314, 8.82], [7.656, 6.209, 9.682], [8.575, 8.466, 4.131], [2.45, 5.265, 9.839], [2.129, 3.569, 7.295], [4.801, 3.859, 0.176], [10.376, 6.413, 9.55], [4.871, 6.713, 3.24], [3.179, 9.258, 1.448], [8.561, 3.44, 3.667], [10.28, 3.761, 6.026], [8.705, 5.969, 4.979], [6.459, 10.119, 5.597], [7.218, 3.495, 5.782]], "Sc": [[3.408, 2.05, 6.587], [9.814, 4.254, 2.323], [6.886, 2.409, 4.077], [6.693, 9.647, 0.326], [0.202, 2.771, 7.703], [2.848, 9.843, 7.575], [1.764, 6.109, 2.812], [3.319, 5.022, 8.074], [4.697, 10.47, 4.614], [2.485, 3.622, 0.537], [6.967, 7.449, 3.148]]}}, "run_times": ["melt and quench on the learned potential PET-MAD-S 1.6 (with VASP's single points, to correct its pressure), 6 runs (98 to 103 atoms): 6,116 to 10,723 s each on 4 vCPUs (AMD EPYC).", "r²SCAN+rVV10 relaxation in VASP, 6 runs (98 to 103 atoms): 355 to 1,114 s each on 16 vCPUs (AMD EPYC, Intel Xeon).", "r²SCAN response to a field in VASP, 4 runs (103 atoms): 1,200 to 1,422 s each on 16 vCPUs (AMD EPYC, Intel Xeon).", "r²SCAN+rVV10 force constants in VASP, 4 runs (103 atoms): 519 to 1,603 s each on 16 vCPUs (AMD EPYC, Intel Xeon).", "r²SCAN+rVV10 elastic constants in VASP, 6 runs (98 to 103 atoms): 1,021 to 2,750 s each on 16 vCPUs (AMD EPYC, Intel Xeon).", "HSE06 levels in VASP, 4 runs (103 atoms): 141 to 280 s each on 16 vCPUs (AMD EPYC, Intel Xeon).", "r²SCAN optical spectrum in VASP, 4 runs (103 atoms): 685 to 871 s each on 16 vCPUs (AMD EPYC, Intel Xeon)."]}